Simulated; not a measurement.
{"formula": "ZrTe2", "space_group": "P6_3mc", "property": "Bader charges", "method": {"name": "r²SCAN+rVV10, with Bader's analysis of the density", "program": "our DFT code", "known_error": "In our tests on over 100 crystals, our DFT code's and VASP's mean charges of an element differed by 0.01 e in the median, and by about 0.3 e at most, in perchlorates, where our DFT code's match a calculation with all the electrons."}, "notes": ["A Bader charge is not an oxidation state: in a salt it's usually smaller, and in an alloy it also counts how the atoms share the space.", "Our own script averages the atoms' charges, and gives any maximum of the density on a bond between two like atoms of a non-metal or metalloid to those atoms.", "Electrons between the atoms, as in an electride, count as an atom's unless the density has a maximum there.", "The values leave out spin–orbit coupling."], "values": {"mean_charges_e": {"Zr": 1.77, "Te": -0.88}, "mean_basin_volumes_Å3": {"Zr": 15.0, "Te": 40.0}}, "structure": {"cell": {"a": 3.99, "c": 13.759}, "sites": [["Zr", "2b", "1/3", "2/3", 0], ["Te", "2a", 0, 0, 0.1291], ["Te", "2b", "1/3", "2/3", 0.3717]], "relaxed_in": "r²SCAN+rVV10", "starting_structure": "a calculated one from the Open Quantum Materials Database"}, "ground_state": {"method": "r²SCAN+rVV10", "program": "our DFT code", "energy_above_hull_meV_per_atom": 9, "magnetic_order": "none"}, "notes_on_the_results": {"notes": ["The remaining notes are on the crystal's structure and ground state.", "The crystal lies 9 meV per atom above another structure of this formula, one from the Materials Project in space group P-3m1.", "Spin–orbit coupling takes the ground state's density of states at the Fermi level from 0.22 to 0.29 per eV per atom."]}, "run_times": {"this_property": ["Our DFT code, r²SCAN+rVV10 single point with Bader charges (6 atoms, 588 k-points): 40 s on 4 vCPUs (AMD EPYC)."]}}